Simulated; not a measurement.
{"formula": "Nb6CrRu5", "space_group": "Cmmm", "property": "electric field gradients and quadrupole couplings", "method": {"name": "r²SCAN", "program": "dft", "known_error": "In our tests on 74 crystals, 83 quadrupole couplings of various elements lay typically 10% from the measured ones, and within 25% four times in five, though small ones can be far off."}, "notes": ["The gradients are for atoms at rest. Vzz is the tensor's principal value of largest size. A coupling is the size of eQVzz/h, for the isotope's tabulated quadrupole moment Q (Stone, IAEA, INDC(NDS)-0833, 2021). A site's number counts its element's sites in the structure's order.", "The remaining notes are on the crystal's structure and ground state.", "r²SCAN puts the magnetic metals Cr, Fe and Co too low in energy beside many of their compounds, so one that has been made can seem unstable, most of all where that element is among its competing phases."], "caution": "Some of these results are doubtful; see the notes after them.", "values": {"sites": {"Nb1": {"Vzz_1e21_V_per_m2": -1.6, "asymmetry": 0.58, "Vzz_axis": "along a", "isotope": "93Nb", "quadrupole_coupling_size_MHz": 12.4, "highest_NQR_line_MHz": 2.01}, "Nb2": {"Vzz_1e21_V_per_m2": -0.7, "asymmetry": 0.2, "Vzz_axis": "at 73° to its shortest bond (to Cr)", "isotope": "93Nb", "quadrupole_coupling_size_MHz": 5.42, "highest_NQR_line_MHz": 0.9}, "Cr": {"Vzz_1e21_V_per_m2": -1.1, "asymmetry": 0.65, "isotope": "53Cr", "quadrupole_coupling_size_MHz": 4.0, "highest_NQR_line_MHz": 2.14}, "Ru1": {"Vzz_1e21_V_per_m2": -6.14, "asymmetry": 0.41, "isotope": "101Ru", "quadrupole_coupling_size_MHz": 68.3, "highest_NQR_line_MHz": 19.9}, "Ru2": {"Vzz_1e21_V_per_m2": 2.72, "asymmetry": 0.47, "isotope": "101Ru", "quadrupole_coupling_size_MHz": 30.3, "highest_NQR_line_MHz": 8.73}, "Ru3": {"Vzz_1e21_V_per_m2": 0.94, "asymmetry": 0.74, "isotope": "101Ru", "quadrupole_coupling_size_MHz": 10.5, "highest_NQR_line_MHz": 2.9}}}, "structure": {"cell": {"a": 4.437, "b": 13.393, "c": 6.285}, "sites": [["Nb", "4k", 0, 0, 0.2417], ["Nb", "8n", 0, 0.3395, 0.2461], ["Cr", "2b", 0.5, 0, 0], ["Ru", "2c", 0.5, 0, 0.5], ["Ru", "4i", 0, 0.1715, 0], ["Ru", "4j", 0, 0.1713, 0.5]], "relaxed_in": "r²SCAN", "starting_structure": "a calculated one from the Alexandria database"}, "ground_state": {"method": "r²SCAN", "program": "dft", "energy_above_hull_meV_per_atom": 66, "magnetic_order": "none"}, "notes_on_the_results": {"notes": ["At Nb2, a coarser mesh of k-points changes the gradient by 5%.", "By Löwdin's projections, Nb1's d orbitals hold 4.19 electrons, and dxy + dx²−y² − (dxz + dyz)/2 − dz² is −0.08, with z along the axis of Vzz; Nb2's d orbitals hold 4.15 electrons, and dxy + dx²−y² − (dxz + dyz)/2 − dz² is +0.01, with z along the axis of Vzz. These counts move charge from anions to cations, so they compare only between sites with like neighbours, and to about 0.03 electron. A positive imbalance makes Vzz more positive, but uneven p orbitals, which aren't counted, often outweigh it.", "At Cr, Ru1, Ru2 and Ru3, a coarser mesh of k-points may change the gradient by up to a quarter, or by 0.04 × 10²¹ V/m² where it is small."]}, "run_times": {"this_property": ["r²SCAN single point with electric field gradients (12 atoms, 1,050 k-points): 26 s on 16 vCPUs (Intel Xeon).", "r²SCAN single point with electric field gradients (12 atoms, 480 k-points): 50 s on 4 vCPUs (Intel Xeon).", "r²SCAN single point (12 atoms, 480 k-points): 61 s on 4 vCPUs (AMD EPYC).", "Together these used 14 vCPU-minutes."]}}